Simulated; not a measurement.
{"formula": "Pb6O(BO3)3F", "space_group": "Pbcm", "property": "effective masses", "method": {"name": "r²SCAN without spin–orbit coupling or phonons, as the bare bands' conductivity masses, averaged over each edge's carriers at 300 K", "program": "The DFT code and BoltzTraP2 26.3.1"}, "notes": ["A carrier's mass is the harmonic mean over directions.", "The distance to the next band is the least at one k-point, among the states within 0.1 eV of the edge.", "Spin–orbit coupling on its heavy atoms can change the masses markedly.", "The remaining notes are on the crystal's structure and ground state.", "The gap in r²SCAN is typically 20 to 30% too narrow, by our tests.", "With spin–orbit coupling a gap in r²SCAN is usually too narrow, so it needn't be nearer the real one than the gap without."], "caution": "Some of these results are doubtful; see the notes after them.", "structure": {"cell": {"a": 6.888, "b": 17.216, "c": 11.132}, "sites": [["Pb", "4d", 0.0702, 0.0297, 0.25], ["Pb", "4d", 0.4151, 0.4366, 0.25], ["Pb", "8e", 0.0103, 0.1645, 0.5894], ["Pb", "8e", 0.4678, 0.6551, 0.0624], ["B", "4d", 0.3069, 0.2263, 0.25], ["B", "8e", 0.2779, 0.0053, 0.5032], ["O", "4d", 0.085, 0.4107, 0.25], ["O", "4d", 0.4065, 0.1537, 0.25], ["O", "8e", 0.2302, 0.5349, 0.5984], ["O", "8e", 0.2785, 0.0859, 0.5066], ["O", "8e", 0.2716, 0.2421, 0.6402], ["O", "8e", 0.3279, 0.5333, 0.1081], ["F", "4d", 0.1568, 0.7725, 0.25]], "relaxed_in": "r²SCAN", "starting_structure": "a calculated one from the Materials Project"}, "values": {"electron_mass_mₑ": 0.62, "electron_masses_by_direction_mₑ": {"along b": 0.61, "along c": 0.62, "along a": 0.64}, "electron_density_of_states_mass_mₑ": 0.59, "effective_density_of_conduction_states_at_300_K_per_cm3": 1.1e+19, "conduction_bottom_at": "Γ", "distance_to_the_next_conduction_band_eV": 0.05, "hole_mass_mₑ": 3.1, "hole_masses_by_direction_mₑ": {"along c": 1.3, "along a": 4.9, "along b": 41}, "hole_density_of_states_mass_mₑ": 4.2, "effective_density_of_valence_states_at_300_K_per_cm3": 2.2e+20, "valence_top_at": "Γ", "distance_to_the_next_valence_band_eV": 0.0}, "ground_state": {"method": "r²SCAN", "program": "dft", "energy_above_hull_meV_per_atom": 2, "magnetic_order": "none"}, "notes_on_the_results": {"notes": ["The remaining notes are on the crystal's structure and ground state.", "The ground state's band edges weren't searched for again with spin–orbit coupling, so its gap with that may be too wide."], "on_the_method": {"known_error": "We have no test on bands as narrow as its holes', whose masses depend strongly on the functional, and whose real carriers often hop as small polarons."}}, "run_times": {"this_property": ["r²SCAN single point with band energies, 7 runs (80 atoms, 8 k-points): from 17 s (bands at 1 k-point) to 9.4 min (bands at 320 k-points) on 16 vCPUs (Intel Xeon), summing to 28 min.", "BoltzTraP2, band interpolation and Boltzmann transport (80 atoms, 16 bands, 282 irreducible k-points): 4 s on 4 vCPUs (AMD EPYC).", "Together these used 7.5 vCPU-hours."]}}